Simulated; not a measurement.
{"formula": "ZrTiPd4", "space_group": "Cmcm", "property": "relaxed structure and formation energy", "method": {"name": "r²SCAN", "program": "dft", "known_error": "On alloys and other crystals with few anions or none in our tests, it missed measured formation enthalpies by 0.05 eV per atom and volumes by 1.5% on average. Its competing phases and elements may have used any of our builds. Put on one zero, their energies agreed within 0.13 meV per atom in nine of ten, but about one magnetic run in fifty ended in another state."}, "notes": ["A learned potential took the relaxation's first steps, and DFT finished it. No distortion of lower symmetry was looked for, except any that an order of spins or orbitals brings, so the crystal may be unstable against one.", "The hull is built from a list of measured and predicted phases of these elements, in the same method. Most of those were relaxed by a learned potential and then loosely by DFT, which in a few left the potential's cell as it was.", "In our tests the cohesive energies of 22 transition metals missed by 0.4 eV per atom on average, and a compound carries its elements' errors in proportion.", "The states at the Fermi level are averaged over about 0.1 eV.", "A label such as Pd1 counts that element's sites, in the structure's order.", "The formation energy is relative to ω-Zr (lower in r²SCAN than its usual form), ω-Ti (lower in r²SCAN than its usual form) and fcc Pd (ferromagnetic in r²SCAN, unlike the real metal; the moments lower that metal by about 10 meV per Pd atom).", "Our list of phases has no other structure of this formula, so none was compared."], "values": {"formation_energy_eV_per_atom": -0.655, "energy_above_hull_meV_per_atom": 94, "cohesive_energy_eV_per_atom": 5.12, "band_gap_eV": 0.0, "states_at_fermi_level_per_eV_per_atom": 0.69, "unenhanced_sommerfeld_coefficient_mJ_per_K2_per_mol_of_atoms": 1.63, "density_g_per_cm3": 9.76, "volume_Å3_per_atom": 16.01, "magnetic_order": "none", "dimensions_of_bonding": 3, "is_polar": false, "nearest_neighbours_Å": {"Ti–Pd": 2.63, "Zr–Pd": 2.76, "Pd–Pd": 2.79}, "neighbours": {"Zr": "10 Pd at 2.76 to 2.94 Å and 2 Ti at 3.16 Å [cuboctahedron]", "Ti": "10 Pd at 2.63 to 2.92 Å and 2 Zr at 3.16 Å [cuboctahedron]", "Pd1": "6 Pd (2 at 2.79 and 4 at 2.80 Å), 4 Ti at 2.82 Å and 2 Zr at 2.94 Å [cuboctahedron]", "Pd2": "2 Ti at 2.63 Å, 8 Pd (2 at 2.79, 4 at 2.86 and 2 at 2.89 Å) and 2 Zr at 2.80 Å [cuboctahedron]", "Pd3": "2 Ti at 2.65 and 2.92 Å, 3 Zr (2 at 2.76 and 1 at 2.84 Å) and 7 Pd at 2.80 to 2.98 Å [cuboctahedron]"}, "shortest_distances_of_other_pairs_Å": {"Ti–Ti": 3.97, "Zr–Zr": 3.99}, "lowest_mixture_of_other_formulas": [{"formula": "ZrPd3", "space_group": "P6_3/mmc", "share_of_atoms": 0.667, "formation_energy_eV_per_atom": -0.847, "structure_is_from": "the Materials Project"}, {"formula": "Ti2Pd3", "space_group": "Cmcm", "share_of_atoms": 0.208, "formation_energy_eV_per_atom": -0.616, "structure_is_from": "the Materials Project"}, {"formula": "Ti2Pd", "space_group": "I4/mmm", "share_of_atoms": 0.125, "formation_energy_eV_per_atom": -0.453, "structure_is_from": "the Materials Project"}], "energy_above_that_mixture_meV_per_atom": 94}, "structure": {"cell": {"a": 3.992, "b": 12.23, "c": 7.871}, "sites": [["Zr", "4c", 0, 0.1786, 0.25], ["Ti", "4c", 0, 0.4784, 0.25], ["Pd", "4a", 0, 0, 0], ["Pd", "4c", 0, 0.8386, 0.25], ["Pd", "8f", 0, 0.3401, 0.5094]], "relaxed_in": "r²SCAN", "before_relaxation": {"source": "a calculated one from the Alexandria database", "space_group": "Cmcm", "cell": {"a": 4.033, "b": 12.276, "c": 7.942}, "sites": [["Zr", "4c", 0, 0.1782, 0.25], ["Ti", "4c", 0, 0.4798, 0.25], ["Pd", "4a", 0, 0, 0], ["Pd", "4c", 0, 0.8386, 0.25], ["Pd", "8f", 0, 0.3402, 0.5089]]}}, "notes_on_the_results": {"notes": ["No lower state came from starting with parallel or opposed spins."]}, "run_times": {"relaxation_and_ground_state": ["The learned potential PET-MAD, first guess at the structure, which DFT may not use (12 atoms): 10 s on 4 vCPUs (Intel Xeon).", "r²SCAN single point, 7 runs (12 atoms): from 16 s (192 k-points, light settings) to 71 s (162 k-points, spin-polarised, light settings) on 4 vCPUs (Intel Xeon), summing to 4.0 min.", "r²SCAN single point, 5 runs: from 6 s (12 atoms, 540 k-points) to 44 s (24 atoms, 96 k-points, spin-polarised, light settings) on 16 vCPUs, summing to 2.2 min.", "r²SCAN relaxation (12 atoms, 240 k-points, 4 steps): 6 s on 16 vCPUs (AMD EPYC).", "r²SCAN single point with band energies (12 atoms, 240 k-points, bands at 217 k-points): 19 s on 16 vCPUs (Intel Xeon).", "Together these used 59 vCPU-minutes."]}}